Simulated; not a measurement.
{"formula": "Pa2PuO7", "space_group": "R-3m", "property": "Bader charges", "method": {"name": "r²SCAN, with Bader's analysis of the density", "program": "our DFT code", "known_error": "In our tests on over 100 crystals, our DFT code's and VASP's mean charges of an element differed by 0.01 e in the median, and by about 0.3 e at most, in perchlorates, where our DFT code's match a calculation with all the electrons."}, "notes": ["Sites are numbered by element in the order of the structure's list, and are given only where an element's atoms differ by 0.05 e or more.", "A Bader charge is not an oxidation state: in a salt it's usually smaller, and in an alloy it also counts how the atoms share the space.", "Our own script averages the atoms' charges, and gives any maximum of the density on a bond between two like atoms of a non-metal or metalloid to those atoms.", "The values leave out spin–orbit coupling.", "The remaining notes are on the crystal's structure and ground state.", "Few compounds of Pa have been made, so a missing competing phase is likelier than usual.", "A partly filled 5f shell has several states in r²SCAN, and a calculation can end in one that is up to 0.1 eV per atom above the lowest, with another gap and another ranking of the magnetic orders.", "r²SCAN puts the filled 5f levels of plutonium too high and the empty ones too low, so the real gap may be much wider than r²SCAN's, as it was by 1.5 to 2 eV in our tests of three dioxides.", "r²SCAN can choose the wrong magnetic order, or give one to a crystal that really has none."], "caution": "The crystal's structure or ground state is in some doubt; see the notes after the results.", "values": {"mean_charges_e": {"Pa": 3.01, "Pu": 2.5, "O": -1.22}, "charges_of_unlike_sites_e": {"O1": -1.13, "O2": -1.24, "O3": -1.2, "O4": -1.25}, "mean_basin_volumes_Å3": {"Pa": 15.1, "Pu": 15.3, "O": 12.7}}, "structure": {"cell": {"a": 3.86, "c": 31.298}, "sites": [["Pa", "6c", 0, 0, 0.4333], ["Pu", "3a", 0, 0, 0], ["O", "3b", 0, 0, 0.5], ["O", "6c", 0, 0, 0.0731], ["O", "6c", 0, 0, 0.2212], ["O", "6c", 0, 0, 0.3583]], "relaxed_in": "r²SCAN", "starting_structure": "a calculated one from the Alexandria database"}, "ground_state": {"method": "r²SCAN", "program": "our DFT code", "energy_above_hull_meV_per_atom": 3, "magnetic_order": "antiferromagnetic"}, "notes_on_the_results": {"notes": ["The remaining notes are on the crystal's structure and ground state.", "The ground state's moments on plutonium are the spins alone, without the orbital moments that spin–orbit coupling brings. The real moments on plutonium, and their order, may be quite different, or they may vanish.", "A distortion to a lower symmetry strains the crystal by up to 0.4% and shifts atoms by up to 0.02 Å, which is averaged out in the structure that is given."]}, "run_times": {"this_property": ["Our DFT code, r²SCAN single point with Bader charges (20 atoms, 150 k-points, spin-polarised): 7.2 min on 16 vCPUs (Intel Xeon)."]}}